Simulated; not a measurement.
{"formula": "C14H10Li2O6", "space_group": "P2_1/c", "property": "surface energy and band edges", "of": {"face": "(0 0 1)", "termination": "H, with H at 0.46 Å, H at 0.67 Å and O at 0.97 Å beneath it as cut"}, "method": {"name": "r²SCAN+rVV10 on a slab, with HSE06 for the band edges that are marked so", "program": "dft", "known_error": "In our tests on ten faces, ionisation energies were on average 0.4 eV off in HSE06 and 0.8 in r²SCAN, and up to 1.1 and 1.7 too low (MgO), and seven faces' affinities 0.3 and 0.4 eV off on average, and up to 0.9 and 1.2; the surface energy is untested."}, "notes": ["Layers, chains or molecules can stay where the learned potential left them, with forces under the limit, so the outer atoms' moves are unsure.", "The cut breaks only hydrogen bonds, 4.9 H···O (1.79 Å) per nm², for the two new faces together.", "The slab is bare and stoichiometric. A learned potential (PET-OMat) chose its cut and starting positions, from which r²SCAN+rVV10 relaxed it, with its middle held. A reconstruction may have been missed.", "The remaining notes are on the crystal's structure and ground state.", "The gap in r²SCAN+rVV10 is typically 20 to 30% too narrow, by our tests."], "structure": {"cell": {"a": 8.031, "b": 5.059, "c": 14.655, "beta": 95.41}, "sites": [["Li", "4e", 0.007, 0.0421, 0.091], ["H", "4e", 0.0126, 0.1022, 0.3369], ["H", "4e", 0.0761, 0.7283, 0.7433], ["H", "4e", 0.2297, 0.0767, 0.5972], ["H", "4e", 0.2855, 0.1697, 0.288], ["H", "4e", 0.4071, 0.7208, 0.1974], ["C", "4e", 0.2838, 0.6663, 0.8779], ["C", "4e", 0.3206, 0.0295, 0.9959], ["C", "4e", 0.3635, 0.1069, 0.6053], ["C", "4e", 0.3644, 0.0362, 0.331], ["C", "4e", 0.3886, 0.6625, 0.4372], ["C", "4e", 0.4351, 0.1953, 0.0567], ["C", "4e", 0.4647, 0.5639, 0.161], ["O", "4e", 0.0537, 0.7365, 0.6767], ["O", "4e", 0.1226, 0.6878, 0.8645], ["O", "4e", 0.1663, 0.0596, 0.9991]], "relaxed_in": "r²SCAN+rVV10", "starting_structure": "a measured one from the Crystallography Open Database", "slab": {"atoms": 128, "thickness_A": 29.2, "surface_cell": {"a": 5.06, "b": 8.03, "gamma": 90.0}}}, "values": {"surface_energy_J_per_m2": 0.2, "ionisation_energy_eV": 4.69, "electron_affinity_eV": 3.46, "ionisation_energy_hse06_eV": 5.0, "electron_affinity_hse06_eV": 3.22, "gap_at_face_eV": 1.23, "tensile_surface_stress_averaged_over_directions_N_per_m": 0.1, "outer_atoms_move_out_from_slab_middle_A": {"H": -0.03}}, "ground_state": {"method": "r²SCAN+rVV10", "program": "dft", "energy_above_hull_meV_per_atom": 166, "magnetic_order": "none"}, "run_times": {"this_property": ["The learned potential PET-OMat, first guess at the structure, which DFT may not use (64 atoms): 24 s on 4 vCPUs (AMD EPYC).", "The learned potential PET-OMat, screening and relaxations of candidate slabs, 5 runs: from 8 s (at most 128 atoms) to 18 min (at most 200 atoms, 8 faces) on 16 vCPUs, summing to 44 min.", "r²SCAN+rVV10 relaxation in a fixed cell, 6 runs (cell with vacuum): from 25 s (128 atoms, 8 k-points, 6 steps) to 9.4 min (320 atoms, 4 k-points, 12 steps) on 16 vCPUs, summing to 19 min.", "r²SCAN+rVV10 single point, 12 runs: from 8 s (64 atoms, 6 k-points, cell with vacuum) to 3.1 min (320 atoms, 4 k-points, cell with vacuum) on 16 vCPUs, summing to 7.6 min.", "r²SCAN+rVV10 single point with band energies, 5 runs: from 6 s (64 atoms, 30 k-points, bands at 1 k-point) to 9.6 min (320 atoms, 4 k-points, bands at 13 k-points, cell with vacuum) on 16 vCPUs, summing to 13 min.", "HSE06 single point with band energies (64 atoms, 30 k-points, bands at 4 k-points): 77 s on 32 vCPUs (AMD EPYC).", "HSE06 single point, 3 runs (cell with vacuum): from 62 s (128 atoms, 3 k-points) to 3.0 min (192 atoms, 3 k-points) on 16 vCPUs, summing to 5.6 min.", "Together these used 24 vCPU-hours.", "These runs were for 3 cuts of its faces together."]}}